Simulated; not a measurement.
{"material": "amorphous SiO₂/largely crystalline HfO₂ with an oxide layer of 50% Ag and 50% Sr, at 10.9×10¹⁴ cations/cm²", "family": "thinner and thicker dipole layers between amorphous silica and largely crystalline hafnia", "design": {"dopant": "Ag", "codopant": "Sr", "share": 50, "cations": 12}, "added_cations_1e14_per_cm2": {"Ag": 5.44, "Sr": 5.44}, "method": "Learned potentials made this structure. NEP89 quenched the two films, and PET-MAD relaxed them, and then, with every mass set to 25 u, melted the middle of the stack at 5000 K, held it at 3200 K for 4.5 ps, cooled it to 1400 K in 9 ps and then to 100 K, and relaxed it. r²SCAN at 500 eV (PAW, Γ point, dipole correction) then relaxed it for up to 12 steps, towards 0.12 eV/Å. Atoms tagged 0 stayed where the potentials put them, and those tagged 2 moved as one body. The undoped stacks' and crystalline oxides' values were calculated beforehand in the DFT code, with the same PAW files. A threshold shift is the vacuum step of a blank, which is the same stack with a layer of HfO₂, less this stack's. The blank's layer has as many cations as this one. What HSE06 adds to the blank is taken from a blank with eight. No cell was tested for whether bonds still join the silica to the hafnia.", "check_against_measurements": "At this dose the method failed its check. With La, Al and Y, mean shifts from the blank were 0.37 V off, where predicting no shift gives 0.29, though the three came out in the measured order. From the stack with no layer, which wasn't the check's zero, they were 0.20 V off. The measured values were interpolated or scaled from other doses, and the other elements and quantities are unchecked at this one. No measured shift was compared for Ag. Measured with Sr alone, in other stacks: the most negative of five caps of unknown dose (Kirsch et al., Applied Physics Letters, 2008), whose shifts were 0.25 to 0.6 V in size (Sivasubramani et al., VLSI Symposium 2007).", "limits": "There is no silicon channel, gate metal or fixed charge, and the layer was put at the interface by hand. The potentials have no explicit long-range electrostatics. PET-MAD's energies favour large dipoles more than r²SCAN's do, so it probably exaggerates differences between layers. The slab's free faces can set its gap. The melt's height is fixed by an assumed volume for each oxide, which the added thickness mostly repeats.", "note": "This is one small glass. Its step scatters from glass to glass by 0.6 to 1.2 V, depending on the layer, so only the mean of many is a prediction. A state's shares are as the DFT code divides it among the atoms, and another division would give other shares.", "zero_of_the_shifts": "The blank only adds HfO₂ to HfO₂, which should shift nothing, yet its vacuum step lies 0.41 ± 0.05 V from that of the stack with no layer, for an unknown cause. So the zero of these shifts is unsure by about that much, and those from the blank were mostly more negative than the measured ones.", "threshold_shift_of_all_cells_V": {"mean": -1.502, "standard_error": 0.084, "cells": 121, "mean_from_the_stack_with_no_layer": -1.075}, "r2SCAN": {"vacuum_step_hafnia_less_silica_eV": -0.509, "slab_gap_eV": 2.472, "highest_filled_state_shares": {"O": 0.41, "Si": 0.02, "Hf": 0.0, "Sr": 0.0, "Ag": 0.56}, "lowest_empty_state_shares": {"O": 0.44, "Si": 0.04, "Hf": 0.02, "Sr": 0.03, "Ag": 0.46}, "threshold_shift_V": -1.24, "largest_force_left_eV_per_angstrom": 0.077, "dopants": {"Ag": {"effective_coordination_number": 2.99, "oxygen_bond_angstrom": 2.311, "share_of_its_oxygens_on_Si": 0.67, "share_of_its_oxygens_on_Hf": 0.4}, "Sr": {"effective_coordination_number": 5.36, "oxygen_bond_angstrom": 2.567, "share_of_its_oxygens_on_Si": 0.45, "share_of_its_oxygens_on_Hf": 0.59}}, "Si_O_Si_bridges": 42, "oxygens_on_one_Si": 12, "O_O_bonds": 0}, "structure_from_the_learned_potentials": {"cell_angstrom": [10.5, 10.5, 30.0], "elements": "O Si O O O Si Si Si Si O O Si O O O O Si O O O O O O Si O Si O O O O O Si O O O O Si O O Si O O Si O Si Si O O O Si Si Si Si O Si Si O Si O O O Si Si O O O O O O O O O O Hf O O O Hf Hf Hf O O O Hf O O O O Hf Hf Hf Hf O Hf Hf O O O O O Hf Hf O O O Hf Hf Hf O O O O O O O Hf O O O O O O O Hf O O Hf Hf Hf O O Hf O O O O Hf O O O O O O Hf Sr Ag Sr Ag Sr Sr Ag O Ag O O Ag Sr O O O Ag O O O Sr", "tags": "100111011111110000011000110101110111101010111000010100011101000001110001222211122121211111112122112221212221222211121112211212122111221122112212111111111111111111111", "positions_angstrom": [[7.315, 10.007, 11.175], [4.524, 10.298, 5.83], [1.972, 4.996, 6.376], [3.196, 0.022, 9.715], [3.365, 7.592, 11.085], [7.58, 3.3, 12.122], [3.104, 3.962, 6.946], [0.819, 4.383, 11.765], [5.657, 1.13, 13.171], [1.636, 3.059, 12.046], [0.038, 4.983, 13.042], [1.822, 7.247, 11.478], [9.35, 10.476, 12.626], [8.39, 2.044, 11.501], [4.598, 0.019, 7.468], [3.506, 0.895, 5.167], [0.924, 6.164, 6.841], [7.426, 4.479, 6.223], [9.435, 8.549, 8.54], [0.739, 8.035, 10.528], [6.923, 0.329, 13.844], [1.912, 10.171, 6.772], [0.801, 6.593, 8.41], [9.848, 1.529, 6.174], [9.176, 6.469, 10.074], [8.589, 5.813, 16.6], [3.828, 8.836, 5.606], [8.15, 4.086, 13.451], [4.62, 3.964, 6.279], [4.462, 3.239, 10.353], [5.046, 5.876, 10.163], [10.277, 7.428, 9.364], [3.237, 8.404, 8.124], [9.015, 1.689, 14.681], [5.03, 0.089, 12.042], [5.762, 7.981, 11.877], [8.585, 0.267, 14.108], [7.57, 10.186, 7.423], [8.45, 6.76, 13.332], [2.565, 8.672, 6.65], [8.748, 9.474, 15.048], [9.697, 3.078, 6.581], [9.147, 5.414, 13.736], [6.213, 2.601, 12.67], [5.836, 9.438, 11.152], [2.15, 1.126, 6.05], [9.974, 0.565, 7.487], [9.91, 5.659, 6.457], [6.497, 2.114, 6.81], [4.761, 4.452, 9.406], [7.138, 0.727, 6.24], [8.6, 0.46, 11.265], [8.919, 4.444, 6.929], [8.658, 4.427, 8.548], [4.135, 9.626, 8.753], [8.908, 4.872, 10.047], [5.43, 9.184, 9.617], [4.706, 6.717, 11.505], [6.092, 4.233, 8.425], [1.646, 7.832, 12.975], [2.488, 2.455, 6.946], [8.942, 10.105, 8.306], [6.124, 3.7, 6.882], [1.508, 7.546, 6.167], [8.492, 1.073, 5.395], [7.637, 4.445, 10.975], [9.192, 0.287, 9.78], [10.246, 4.097, 10.557], [3.309, 4.565, 8.411], [6.03, 0.002, 5.294], [0.724, 1.404, 5.317], [4.634, 5.915, 12.88], [3.536, 2.714, 23.015], [5.286, 3.83, 23.296], [0.04, 5.24, 22.815], [5.28, 5.201, 24.765], [1.797, 3.98, 21.248], [7.165, 10.472, 20.71], [6.72, 5.334, 20.703], [7.039, 1.247, 24.406], [7.037, 10.491, 22.824], [4.884, 10.221, 16.638], [1.785, 10.451, 24.778], [3.927, 2.524, 18.931], [7.034, 7.964, 23.007], [5.402, 9.427, 21.218], [10.203, 6.8, 19.65], [7.292, 9.672, 18.753], [3.311, 8.847, 16.862], [3.386, 1.503, 15.943], [0.172, 5.066, 20.66], [8.745, 8.139, 19.062], [3.525, 5.241, 22.815], [8.451, 3.175, 19.029], [8.79, 3.829, 23.299], [8.783, 5.204, 24.766], [5.021, 2.294, 17.123], [5.149, 3.947, 21.215], [8.792, 10.452, 24.776], [5.287, 10.452, 24.779], [5.284, 9.082, 23.306], [3.51, 5.216, 20.737], [3.533, 10.49, 22.822], [2.305, 10.266, 15.867], [0.039, 2.714, 23.017], [3.53, 6.492, 24.4], [1.787, 3.832, 23.303], [6.258, 0.616, 17.754], [0.038, 10.492, 22.818], [0.033, 7.966, 23.01], [5.29, 2.394, 24.826], [1.779, 7.645, 24.83], [8.701, 4.377, 21.03], [5.002, 6.406, 20.292], [2.882, 1.461, 20.288], [3.538, 1.245, 24.406], [1.938, 6.435, 20.511], [7.428, 6.78, 19.568], [4.5, 7.476, 16.039], [1.789, 2.394, 24.833], [5.284, 7.642, 24.828], [9.595, 5.444, 15.317], [6.706, 4.138, 19.09], [7.032, 6.495, 24.395], [8.341, 1.539, 20.284], [7.029, 5.24, 22.811], [3.642, 10.194, 20.633], [8.785, 9.082, 23.302], [0.039, 1.243, 24.406], [5.394, 0.982, 19.514], [2.485, 2.058, 17.701], [1.441, 8.048, 19.376], [7.041, 2.715, 23.012], [8.78, 7.644, 24.827], [1.883, 9.283, 21.094], [3.478, 4.454, 18.816], [1.782, 9.082, 23.303], [3.532, 7.965, 23.016], [1.942, 7.465, 17.524], [10.499, 3.53, 19.325], [1.783, 5.202, 24.777], [8.788, 2.395, 24.833], [8.61, 9.171, 21.052], [0.033, 6.496, 24.4], [6.6, 7.706, 14.474], [3.47, 4.204, 13.606], [1.206, 4.174, 17.162], [2.573, 9.948, 11.845], [5.384, 6.042, 17.85], [0.333, 0.938, 20.504], [3.117, 7.142, 14.42], [8.824, 7.3, 17.179], [10.308, 8.261, 14.013], [4.57, 1.479, 14.263], [1.731, 5.643, 11.266], [0.55, 2.327, 14.312], [7.176, 3.17, 15.582], [10.481, 9.365, 18.854], [3.299, 9.192, 18.887], [2.403, 3.081, 15.192], [0.05, 9.664, 16.514], [7.78, 1.891, 17.54], [7.059, 5.665, 16.058], [8.991, 4.532, 17.508], [2.447, 2.244, 9.883]]}, "structure_after_r2SCAN": {"cell_angstrom": [10.5, 10.5, 30.0], "elements": "O Si O O O Si Si Si Si O O Si O O O O Si O O O O O O Si O Si O O O O O Si O O O O Si O O Si O O Si O Si Si O O O Si Si Si Si O Si Si O Si O O O Si Si O O O O O O O O O O Hf O O O Hf Hf Hf O O O Hf O O O O Hf Hf Hf Hf O Hf Hf O O O O O Hf Hf O O O Hf Hf Hf O O O O O O O Hf O O O O O O O Hf O O Hf Hf Hf O O Hf O O O O Hf O O O O O O Hf Sr Ag Sr Ag Sr Sr Ag O Ag O O Ag Sr O O O Ag O O O Sr", "tags": "100111011111110000011000110101110111101010111000010100011101000001110001222211122121211111112122112221212221222211121112211212122111221122112212111111111111111111111", "positions_angstrom": [[7.442, 9.612, 11.188], [4.524, 10.298, 5.83], [1.972, 4.996, 6.376], [3.207, -0.018, 9.747], [3.256, 7.483, 11.086], [7.318, 3.186, 12.029], [3.104, 3.962, 6.946], [0.725, 4.293, 11.835], [5.539, 1.096, 13.1], [1.648, 3.022, 11.978], [0.012, 4.729, 13.222], [1.703, 7.231, 11.497], [9.309, 10.567, 12.606], [7.921, 1.854, 11.342], [4.598, 0.019, 7.468], [3.506, 0.895, 5.167], [0.924, 6.164, 6.841], [7.426, 4.479, 6.223], [9.435, 8.549, 8.54], [0.672, 8.038, 10.519], [6.914, 0.591, 13.829], [1.912, 10.171, 6.772], [0.801, 6.593, 8.41], [9.848, 1.529, 6.174], [9.142, 6.428, 10.069], [8.233, 5.415, 16.602], [3.828, 8.836, 5.606], [8.098, 3.711, 13.373], [4.62, 3.964, 6.279], [4.478, 3.114, 10.248], [4.975, 5.792, 10.182], [10.238, 7.401, 9.36], [3.237, 8.404, 8.124], [9.13, 1.345, 14.922], [5.161, 0.018, 11.911], [5.658, 7.858, 11.859], [8.51, 0.133, 14.092], [7.57, 10.186, 7.423], [8.325, 6.377, 13.374], [2.565, 8.672, 6.65], [8.397, 9.193, 14.793], [9.697, 3.078, 6.581], [9.032, 5.036, 13.799], [5.889, 2.648, 12.632], [5.888, 9.281, 11.106], [2.15, 1.126, 6.05], [9.974, 0.565, 7.487], [9.91, 5.659, 6.457], [6.497, 2.114, 6.81], [4.745, 4.391, 9.387], [7.138, 0.727, 6.24], [8.484, 0.347, 11.238], [8.919, 4.444, 6.929], [8.658, 4.427, 8.548], [4.135, 9.626, 8.753], [8.81, 4.835, 10.081], [5.442, 9.12, 9.569], [4.591, 6.618, 11.51], [6.092, 4.233, 8.425], [1.539, 7.886, 12.962], [2.488, 2.455, 6.946], [8.942, 10.105, 8.306], [6.124, 3.7, 6.882], [1.508, 7.546, 6.167], [8.492, 1.073, 5.395], [7.493, 4.396, 10.95], [9.141, 0.288, 9.772], [10.072, 4.016, 10.696], [3.309, 4.565, 8.411], [6.03, 0.002, 5.294], [0.724, 1.404, 5.317], [4.54, 5.813, 12.89], [3.109, 2.216, 22.931], [4.859, 3.332, 23.212], [-0.388, 4.742, 22.731], [4.852, 4.703, 24.681], [1.387, 3.521, 21.163], [6.764, 9.988, 20.636], [6.309, 4.801, 20.618], [6.612, 0.749, 24.322], [6.61, 9.992, 22.74], [4.608, 9.815, 16.535], [1.358, 9.953, 24.694], [3.853, 2.148, 18.932], [6.606, 7.466, 22.923], [4.99, 8.955, 21.136], [9.82, 6.336, 19.588], [6.93, 9.162, 18.686], [2.979, 8.471, 16.794], [3.24, 1.11, 15.908], [-0.232, 4.598, 20.579], [8.343, 7.645, 19.059], [3.097, 4.743, 22.731], [8.081, 2.672, 19.005], [8.363, 3.331, 23.215], [8.356, 4.706, 24.682], [4.881, 1.868, 17.065], [4.689, 3.404, 21.102], [8.364, 9.953, 24.692], [4.86, 9.954, 24.695], [4.857, 8.584, 23.222], [3.097, 4.766, 20.658], [3.106, 9.992, 22.738], [2.059, 9.923, 15.783], [-0.388, 2.216, 22.933], [3.103, 5.994, 24.316], [1.36, 3.333, 23.219], [6.016, 0.148, 17.652], [-0.389, 9.994, 22.734], [-0.395, 7.468, 22.926], [4.863, 1.896, 24.742], [1.352, 7.146, 24.746], [8.295, 3.884, 20.943], [4.639, 5.922, 20.3], [2.682, 1.072, 20.207], [3.111, 0.747, 24.322], [1.55, 5.972, 20.365], [7.041, 6.192, 19.405], [4.203, 7.089, 16.028], [1.362, 1.896, 24.749], [4.857, 7.144, 24.744], [9.306, 4.951, 15.406], [6.226, 3.504, 19.066], [6.604, 5.996, 24.311], [8.002, 1.034, 20.273], [6.602, 4.742, 22.727], [3.256, 9.752, 20.556], [8.357, 8.584, 23.218], [-0.389, 0.745, 24.322], [5.176, 0.505, 19.43], [2.39, 1.649, 17.668], [1.051, 7.619, 19.267], [6.613, 2.217, 22.928], [8.353, 7.146, 24.743], [1.481, 8.844, 20.991], [3.18, 4.045, 18.727], [1.355, 8.584, 23.219], [3.105, 7.467, 22.932], [1.565, 7.091, 17.394], [10.122, 3.054, 19.245], [1.356, 4.704, 24.693], [8.361, 1.897, 24.749], [8.173, 8.622, 20.995], [-0.395, 5.998, 24.316], [6.338, 7.248, 14.442], [3.4, 4.046, 13.655], [1.104, 3.72, 17.213], [2.694, 9.891, 11.916], [5.056, 5.594, 17.771], [-0.012, 0.495, 20.434], [2.847, 6.856, 14.362], [8.48, 6.924, 17.106], [10.012, 7.961, 13.763], [4.348, 1.133, 14.136], [1.507, 5.638, 11.347], [0.567, 2.05, 14.435], [7.154, 2.771, 15.588], [10.064, 8.901, 18.799], [2.917, 8.776, 18.806], [2.402, 2.834, 15.208], [-0.325, 9.089, 16.408], [7.584, 1.376, 17.503], [6.741, 5.281, 15.952], [8.462, 4.138, 17.56], [2.422, 2.184, 9.869]]}, "run_times": ["melt and quench of 2 cells with the learned potential PET-MAD, 64 runs (165 atoms): 2,866 to 7,043 s each on 4 vCPUs (AMD EPYC, Intel Xeon).", "r²SCAN relaxation, 124 runs (165 atoms): 115 to 1,288 s each on 16 vCPUs (AMD EPYC, Intel Xeon).", "HSE06 single point, 4 runs (165 atoms): 513 to 999 s each on 16 vCPUs (AMD EPYC, Intel Xeon)."]}